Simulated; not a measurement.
{"formula": "LaYAgSn", "space_group": "F-43m", "property": "magnetic ordering temperature, exchange couplings and magnons", "method": {"name": "r²SCAN linear response, with a classical Monte Carlo", "program": "The DFT code and UppASD 6.0.2"}, "notes": ["The spins are turned slightly, with all the electrons free to relax, and the energy is mapped on E = −Σ J e·e over pairs of unit vectors, so a positive J favours parallel spins.", "The Curie–Weiss temperature is much rougher than an ordering temperature, and can have the wrong sign where couplings compete.", "A coupling's neighbours are the number of such pairs that an atom of its first site has, on average.", "The values leave out spin–orbit coupling."], "caution": "Some of these results are doubtful; see the notes after them.", "values": {"curie_temperature_K": 205, "mean_field_temperature_K": 224, "curie_weiss_temperature_K": 224, "model_keeps_the_order": true, "magnon_bandwidth_meV": 159, "mean_spins_with_what_they_induce_μB": {"Y": 0.95}, "chief_couplings": [{"pair": "Y–Y", "distance_Å": 5.37, "neighbours": 12, "J_meV": 0.82}, {"pair": "Y–Y", "distance_Å": 7.6, "neighbours": 6, "J_meV": 4.65}, {"pair": "Y–Y", "distance_Å": 9.31, "neighbours": 24, "J_meV": -0.17}, {"pair": "Y–Y", "distance_Å": 10.75, "neighbours": 12, "J_meV": 1.04}, {"pair": "Y–Y", "distance_Å": 12.02, "neighbours": 24, "J_meV": 0.39}, {"pair": "Y–Y", "distance_Å": 16.12, "neighbours": 24, "J_meV": -0.11}, {"pair": "Y–Y", "distance_Å": 16.12, "neighbours": 12, "J_meV": 0.01}]}, "structure": {"cell": {"a": 7.6}, "sites": [["La", "4a", 0, 0, 0], ["Y", "4b", 0.5, 0.5, 0.5], ["Ag", "4c", 0.25, 0.25, 0.25], ["Sn", "4d", 0.75, 0.75, 0.75]], "relaxed_in": "r²SCAN", "starting_structure": "a calculated one from the Alexandria database"}, "ground_state": {"method": "r²SCAN", "program": "dft", "energy_above_hull_meV_per_atom": 103, "magnetic_order": "ferromagnetic"}, "notes_on_the_results": {"notes": ["In this calculation it is a metal. The moments on La (0.39 μB) and Ag (0.13 μB) count as induced, and not as spins. Induced moments are by Hirshfeld's partitioning.", "All of one atom's couplings add up to: Y +57.8 meV. The model fades them out between 12 and 24 Å, and each sum is of the faded ones, though the chief couplings are given whole.", "In the model this order is stable against every small turn, so no spiral, canting or other order lies lower.", "Moments this small change their size as they turn, which the model leaves out, so the temperatures may be wrong by a factor of two or more.", "The magnons are from linear spin-wave theory without anisotropy, and the stiffness D of ħω = Dq² is 1710 meV Å². That is an exchange stiffness A of 5.9 pJ/m. But the long waves depend too much on distant couplings for that to be given as a value. The higher magnons would be broadened by the electrons' spin flips. The model holds these small moments at a fixed size, so its magnons may be far off.", "The response is on a k-mesh of 729 points, with a smearing of 0.1 eV.", "A metal's distant couplings converge slowly. In our test on 142 metals of up to 16 atoms, by the force theorem, a k-mesh 1.5 times as fine, with the couplings faded out by 36 Å, changed the mean-field temperature by a median 1%. It changed those stiffnesses and magnon speeds that we would give as values by a median 3%, and one in ten by over 14%, and it reversed the order's stability against small turns in 9 of the metals.", "The remaining notes are on the crystal's structure and ground state.", "DFT often gives a metal weak moments that the real one lacks, so this one's may not be real."]}, "run_times": {"this_property": ["r²SCAN single point (4 atoms, 5×5×5 k-mesh, spin-polarised, light settings): 6 s on 4 vCPUs (Intel Xeon).", "r²SCAN single point with exchange couplings (4 atoms, 9×9×9 k-mesh, spin-polarised): 4.7 min on 8 vCPUs (Intel Xeon).", "UppASD, classical Heisenberg Monte Carlo temperature scan with the model's ground state and spin waves (1 spin and 265 couplings per cell, supercells of some thousands of spins): 4.5 min on 2 vCPUs (AMD EPYC).", "Together these used 47 vCPU-minutes."]}}